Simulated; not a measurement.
{"formula": "Mn2N", "space_group": "Pbcn", "property": "vacancy", "of": {"defect": "N vacancy", "charge": 0}, "method": {"name": "r²SCAN supercell, relaxed in a fixed cell", "program": "dft", "known_error": "In 25 pure metals the vacancy's energy was 0.3 eV from the measured one on average and up to 1.1 eV off; no alloy or metallic compound was checked, and of magnetic compounds only two oxides, whose O vacancies were 0.3 and 0.9 eV too high."}, "notes": ["It is in an antiferromagnetic supercell of 96 atoms that repeats every 10.9 Å.", "In the compound the chemical potential of N is at most its element's, and wherever it is lower, the vacancy costs less by as much.", "The remaining notes are on the crystal's structure and ground state.", "r²SCAN can give a metal moments that are too large, or that the real one lacks, and can choose the wrong order.", "r²SCAN's large moments on Mn made several metals' volumes over 5% too large in our tests."], "caution": "The crystal's structure or ground state is in some doubt; see the notes after the results.", "values": {"formation_energy_with_its_atom_put_in_its_element_eV": 1.34, "the_same_with_no_atom_moved_eV": 1.4, "element_as": "N₂ molecules", "change_of_net_moment_muB": 0.2}, "structure": {"cell": {"a": 4.641, "b": 5.756, "c": 4.984}, "sites": [["Mn", "8d", 0.2473, 0.1255, 0.0874], ["N", "4c", 0, 0.3705, 0.25]], "relaxed_in": "r²SCAN", "starting_structure": "a calculated one from the Materials Project"}, "ground_state": {"method": "r²SCAN", "program": "dft", "energy_above_hull_meV_per_atom": 38, "magnetic_order": "antiferromagnetic"}, "notes_on_the_results": {"notes": ["Relaxing moves the nearest atoms: 6 Mn by 0.02 Å inwards on average.", "A learned potential (PET-OMat) gave DFT its first guess, and found no other low minimum by pushing the atoms around this vacancy.", "The remaining notes are on the crystal's structure and ground state.", "Another structure of this formula, one built by analogy in space group P4_2/mnm, lies 33 meV per atom below the crystal.", "A non-collinear magnetic order, of which none was calculated, is likely to be lower.", "In its magnetic order, a distortion strains the crystal by up to 0.2% and shifts atoms by up to 0.04 Å, which is averaged out in the structure that is given."]}, "run_times": {"this_property": ["The learned potential PET-OMat, relaxations of a supercell with a vacancy (95 atoms, 1 defect position): 42 s on 16 vCPUs (AMD EPYC).", "r²SCAN relaxation in a fixed cell, 2 runs (16 k-points, spin-polarised): 3.3 min (96 atoms, 4 steps) and 3.8 min (95 atoms, 5 steps) on 16 vCPUs (AMD EPYC).", "r²SCAN single point, 3 runs (spin-polarised): from 32 s (24 atoms, 64 k-points) to 2.2 min (95 atoms, 16 k-points) on 16 vCPUs (AMD EPYC), summing to 3.4 min.", "r²SCAN single point (95 atoms, 150 k-points, spin-polarised): 19 min on 32 vCPUs (Intel Xeon).", "Together these used 13 vCPU-hours.", "Its runs, timed or not, include those on the perfect crystal, but not any shared ones behind its element's energy."]}}